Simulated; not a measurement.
{"formula": "PrErH2Cl4", "space_group": "P-6m2", "property": "point defect", "of": {"defect": "Zr on Pr's site"}, "method": {"name": "HSE06 supercell at one k-point, with the atoms held where r²SCAN+rVV10 left them after a search in PBEsol, and corrected for its size, with a higher spin's energy counted from its closed shell's by a second code", "program": "VASP 6.6.1, with our DFT code for the band gap and the permittivities, our DFT code for the energy of a higher spin against its closed shell, and pydefect 0.10.1 for the correction", "known_error": "Twenty donors' levels were 0.13 eV from measured ones on average, but the eight deeper than 0.1 eV were 0.3 off and the worst 1.2. None of those checks against measurement had a state whose energy was counted from its closed shell's by a second code, as one is here."}, "notes": ["Charges from +1 to −1 were calculated, in a supercell of 56 atoms whose images lie 10.1 Å apart. There, at one mean-value k-point, away from Γ, VASP relaxed ten defect structures with PBEsol, and then, with r²SCAN+rVV10, the best at each charge that the defect held. A relaxation stops, often at its first step in the second functional, once it is predicted to gain under 4 meV more in the first or 8 meV in the second, and that gain is counted. One that runs out of steps may have up to 50 meV left. The size correction (after Kumagai and Oba) uses a static permittivity of 3.8 to 8.7 by axis.", "Where Zr has a partly filled d or f shell, its levels are less sure, since its structures and spins come from semilocal functionals, and a hybrid too can misplace such a shell.", "The remaining notes are on the crystal's structure and ground state.", "Pr and Er are calculated as trivalent, with their 4f electrons held in the core, so those moments and levels are left out. Their PAW files are pslibrary's, regenerated with an added f projector that was set by agreement with VASP.", "The gap in r²SCAN+rVV10 is usually too narrow, but the 4f levels that are left out, above all Pr's and Tb's, can really lie inside a wide gap, and make the real one narrower still."], "caution": "Some of these results are doubtful; see the notes after them.", "structure": {"cell": {"a": 3.813, "c": 12.943}, "sites": [["Pr", "1a", 0, 0, 0], ["Er", "1b", 0, 0, 0.5], ["H", "1c", "1/3", "2/3", 0], ["H", "1f", "2/3", "1/3", 0.5], ["Cl", "2h", "1/3", "2/3", 0.3691], ["Cl", "2i", "2/3", "1/3", 0.1424]], "relaxed_in": "r²SCAN+rVV10", "starting_structure": "a calculated one from the Open Quantum Materials Database"}, "values": {"host_band_gap_eV": 5.0, "stable_charges": [1, 0, -1], "transition_levels": [{"charges": "+1/0", "above_valence_band_eV": 3.58, "below_conduction_band_eV": 1.42}, {"charges": "0/-1", "above_valence_band_eV": 4.72, "below_conduction_band_eV": 0.27}]}, "ground_state": {"method": "r²SCAN+rVV10", "program": "our DFT code", "energy_above_hull_meV_per_atom": 31, "magnetic_order_without_4f_moments": "none"}, "notes_on_the_results": {"notes": ["VASP then ran HSE06 on three of the defect's structures and on the perfect cell, with the atoms held. Those are the states that were stable in r²SCAN or might become so, with any other spin that lay lowest in PBEsol but that neither of the two could hold, and the hybrid hasn't tested any other charge. The valence-band top is the perfect cell's highest level, moved by r²SCAN's step from its k-point to the true top, and the gap of 5.0 eV is HSE06's by our DFT code. The 4f electrons of Pr and Er are held in the core, so any band edge, level or trapping that they would bring is left out.", "As the Fermi level rises through the gap, the defect's charge goes from +1 to 0, then −1. (+1/0) lies 3.58 eV above the valence-band top and 1.42 eV below the conduction-band bottom. (0/−1) lies 4.72 eV above the valence-band top and 0.27 eV below the conduction-band bottom.", "At a charge of +1, it has 3 H at 1.96 Å and 6 Cl at 2.66 Å, where Pr had 3 H at 2.20 Å and 6 Cl at 2.87 Å. At a charge of 0, with one unpaired electron and 89% of the atoms' spin on one Zr, it has 3 H at 1.99 to 2.05 Å and 5 Cl at 2.67 to 2.73 Å, where Pr had 3 H at 2.20 Å and 6 Cl at 2.87 Å (of which 1 Cl is now 3.46 Å away), and lies 0.3 Å off the site. At a charge of −1, with two unpaired electrons and 69% of the atoms' spin on one Zr, it has 3 H at 2.02 to 2.15 Å and 4 Cl at 2.67 to 2.84 Å, where Pr had 3 H at 2.20 Å and 6 Cl at 2.87 Å (of which 2 Cl are now 3.57 to 3.64 Å away), and lies 0.5 Å off the site.", "Where a closed shell's last filled and first empty orbitals lay close in energy and were at least partly localised, our DFT code relaxed it in r²SCAN+rVV10 both without spin and as a triplet. For the charge of −1, where they lay 0.50 eV apart, the triplet was then relaxed in VASP too, and there it lies 0.37 eV lower than the closed shell, and so takes its place. Our DFT code then ran HSE06 on both spins, each held at its own structure in r²SCAN+rVV10. The higher spin's energy is VASP's for the closed shell plus our DFT code's difference, and its atoms' spins are our DFT code's, by Hirshfeld's partition. In HSE06 the triplet at −1 is 0.41 eV lower than the closed shell, and takes its place. No state with opposed spins and no net moment was sought.", "Each charge's spin was chosen at a k-point that splits degenerate levels, and in PBEsol unless another came close there or a triplet was run as above, so a higher one may be the true one. Only the nearest neighbours are listed, so longer bonds may be left out.", "HSE06 often makes so wide a gap too narrow, by a few tenths of an eV or, in the widest, by over 2 eV, so levels may lie further from one edge or both than is given, and one just inside the true gap may be missed."]}, "run_times": {"this_property": ["Our DFT code, r²SCAN single point, 2 runs (8 atoms): 4 s (72 k-points) and 5 s (300 k-points) on 4 vCPUs (AMD EPYC).", "Our DFT code, r²SCAN single point with band energies, 3 runs (8 atoms): from 8 s (72 k-points, bands at 8 k-points) to 15 s (72 k-points, bands at 64 k-points) on 4 vCPUs (Intel Xeon), summing to 31 s.", "Our DFT code, HSE06 single point with band energies (8 atoms, 50 k-points, bands at 1 k-point): 13 s on 16 vCPUs (AMD EPYC).", "Our DFT code, r²SCAN DFPT Γ-point phonons, permittivity and Born charges with their ground state (8 atoms, 72 k-points, 72-point k-mesh for the field's response in a reduced basis, 200-point k-mesh for the sum of the electric susceptibility): 1.7 min on 4 vCPUs (AMD EPYC).", "pydefect, finite-size charge corrections, 14 runs: 2 to 3 s each on 4 vCPUs (AMD EPYC), summing to 32 s.", "Our DFT code, r²SCAN+rVV10 relaxation of a supercell's atoms, to compare its spins, 2 runs (56 atoms, 1 k-point): 6.7 min (7 steps) and 33 min (spin-polarised, 17 steps) on 4 vCPUs (Intel Xeon).", "Our DFT code, HSE06 single point of a supercell, to compare its spins, 2 runs (56 atoms, 1 k-point): 85 s and 4.0 min (spin-polarised) on 4 vCPUs (Intel Xeon).", "Its runs, timed or not, include those on the perfect crystal, and the semilocal search for the defect's structures."]}}